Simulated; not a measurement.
{"material": "MgIn on 4H-SiC(0001)", "family": "contacts to silicon carbide", "design": {"semiconductor": "4H-SiC", "face": "(0001)", "contact": "MgIn"}, "name": "MgIn on 4H-SiC(0001)", "semiconductor": "4H-SiC", "semiconductor_face": "(0001)", "contact": "MgIn", "contact_structure": "relaxed from COD 1538230", "contact_space_group": "P4/mmm", "spin": "none, so any magnetic order is left out", "terminating_element": null, "segregated_element": null, "method": "Periodic cells of alternating semiconductor and contact, each with two interfaces and its own orientation of the contact, which takes the strain. The learned potential PET-MAD chose each cell's endings and arrangement. Our DFT code then relaxed all but the semiconductor's middle in r²SCAN (PAW, 480 eV). That build's own runs of the bulk crystals set its energies and levels against tables of the crystals' lattices, energies of formation and HSE06 band edges. Those tables and the comparison with measurements were made beforehand, with older builds of our DFT code. The potential searched cell 2 twice, on slabs with 6 and with 12 Å of the contact, and the first structure was kept unless the second was over 0.02 J/m² lower by that potential. A barrier joins r²SCAN's Fermi level to the bulk's HSE06 band edges through the electrostatic potential in that middle, with spin–orbit coupling in the valence edge. It is the named face's, and the interface energy is the mean of that face's and the opposite one's. The interface energy is against the bulk semiconductor and the strained contact, whose strain energy is the learned potential's, at the chemical potentials given, which are in the middle of any range that is left free, and against the pure element for any added atoms. That with no reservoir has each cell at the potentials that favour it least, of those that the two crystals allow. A relaxation has settled once its forces are under 0.12 eV/Å and the next step promises under 0.03 eV, or once they are under 0.35 eV/Å and two steps have gained under 0.03 eV.", "check_against_measurements": {"summary": "This method failed its comparison with measurements on such contacts. Against 8 published barriers of cleanly laid or reacted contacts on bare 6H-SiC, it was 0.39 eV off (root mean square), and 0.18 eV too high on average. Seven more, on oxygen-covered 3C-SiC, were 0.71 eV too low. Over all 15, the difference between two contacts was 0.51 eV off, which is worse than the 0.41 eV of predicting none, and had the right sign in only 12 of 23 pairs that differ by 0.2 eV or more. Most compounds, and interface energies, are unchecked. The calculated gaps are 0.11 to 0.14 eV under the measured ones in Hara's thesis (Kyoto University). So these values are this method's, and aren't known to be a real contact's.", "properties": {}}, "notes": ["on this polar face the barrier is rough, as the potential's slope in the semiconductor's middle is followed in a straight line to the face", "every interface is clean and at 0 K; the search lets the outer 3 to 4 Å of each crystal mix, which for a reactive metal can take up most or all of the contact, as that may be only 11 Å thick", "the search is short and can miss the lowest arrangement, and the barriers have no image lowering or band bending", "the k-mesh is shifted to leave out the zone's centre, so states at a band's very edge aren't sampled; a negative barrier means that the Fermi level lies in the band, and its size is rough", "VASP supplied the band edges' small steps from the k-mesh to the true extrema, and the spin–orbit shift", "the search could add or remove outer atoms, so the element that meets the contact needn't be the one that usually ends this face"], "electron_barrier_eV": 1.7, "hole_barrier_eV": 1.44, "hse06_band_gap_eV": 3.14, "interface_energy_J_per_m2": 1.43, "interface_energy_with_no_reservoir_J_per_m2": 1.49, "values_are": "means over the cells", "cells_without_a_result": 0, "barrier_standard_error_eV": 0.16, "barrier_standard_error_is": "from the 0.27 eV by which such a contact's cells usually scatter", "chemical_potentials_against_the_elements_eV": {"Si": -0.36, "C": -0.36, "Mg": -0.14, "In": -0.14}, "cells": [{"contact_face": "(101)", "contact_strains_percent": [-2.1, -4.3], "area_angstrom2": 32.8, "formula": "C36In11Mg13Si36", "electron_barrier_eV": 1.87, "hole_barrier_eV": 1.27, "interface_energy_J_per_m2": 1.22, "rough_electron_barrier_at_the_opposite_face_eV": 0.93, "k_mesh": [6, 6, 1], "largest_force_eV_per_angstrom": 0.102, "relaxation_settled": true, "thickest_mixed_layer_angstrom": 0.0, "contact_atoms": 24, "contact_atoms_over_3.6_angstrom_from_the_semiconductors": 16, "structure_from_the_learned_potential": {"lattice_angstrom": [[6.152, 0.0, 0.0], [-3.076, 5.327, 0.0], [-0.207, 1.629, 38.278]], "species": ["Mg", "In", "In", "In", "Mg", "Mg", "Mg", "Mg", "C", "C", "C", "C", "Si", "Si", "Si", "Si", "C", "C", "C", "C", "Si", "Si", "Si", "Si", "C", "C", "C", "C", "Si", "Si", "Si", "Si", "C", "C", "C", "C", "Si", "Si", "Si", "Si", "C", "C", "C", "C", "Si", "Si", "Si", "Si", "C", "C", "C", "C", "Si", "Si", "Si", "Si", "C", "C", "C", "C", "Si", "Si", "Si", "Si", "C", "C", "C", "C", "Si", "Si", "Si", "Si", "C", "C", "C", "C", "Si", "Si", "Si", "Si", "In", "In", "Mg", "Mg", "Mg", "Mg", "In", "In", "In", "In", "Mg", "Mg", "In", "In", "Mg", "Mg"], "cartesian_positions_angstrom": [[1.524, 4.434, -14.67], [-0.014, 1.755, -14.543], [-1.563, 4.439, -14.543], [3.074, 1.778, -14.524], [0.017, 3.559, -12.056], [1.542, 0.889, -12.03], [4.62, 0.872, -12.035], [3.067, 3.563, -12.036], [-1.54, 2.661, -10.442], [-0.004, 5.324, -10.435], [1.534, 2.66, -10.435], [-3.077, 5.325, -10.431], [3.075, 1.774, -9.752], [-1.539, 4.435, -9.751], [-0.003, 1.775, -9.751], [1.535, 4.436, -9.75], [-1.539, 4.437, -7.88], [3.075, 1.774, -7.88], [-0.001, 1.774, -7.879], [1.537, 4.437, -7.878], [1.537, 0.886, -7.235], [4.613, 0.886, -7.236], [3.076, 3.55, -7.235], [-0.001, 3.55, -7.235], [0.0, 3.551, -5.351], [1.538, 0.887, -5.351], [3.076, 3.551, -5.351], [4.614, 0.887, -5.352], [1.538, 4.439, -4.718], [3.076, 1.775, -4.718], [-1.538, 4.438, -4.718], [-0.0, 1.775, -4.718], [1.538, 4.44, -2.836], [3.076, 1.776, -2.836], [-1.538, 4.44, -2.836], [0.0, 1.776, -2.836], [0.0, 0.0, -2.205], [-1.538, 2.664, -2.205], [3.076, 0.0, -2.205], [1.538, 2.664, -2.205], [0.0, 0.0, -0.312], [-1.538, 2.664, -0.312], [3.076, 0.0, -0.312], [1.538, 2.664, -0.312], [1.538, 4.44, 0.312], [3.076, 1.776, 0.312], [-1.538, 4.44, 0.312], [0.0, 1.776, 0.312], [1.538, 4.44, 2.199], [3.076, 1.776, 2.199], [-1.538, 4.44, 2.199], [0.0, 1.776, 2.199], [0.0, 3.552, 2.83], [1.538, 0.888, 2.83], [3.076, 3.552, 2.83], [4.614, 0.888, 2.83], [-0.0, 3.554, 4.727], [1.538, 0.89, 4.728], [3.076, 3.554, 4.729], [4.614, 0.89, 4.728], [1.537, 4.441, 5.349], [3.075, 1.778, 5.349], [-1.538, 4.442, 5.35], [0.0, 1.778, 5.35], [-1.538, 4.441, 7.242], [0.001, 1.777, 7.242], [1.54, 4.44, 7.242], [3.077, 1.777, 7.242], [1.538, 2.664, 7.87], [-3.074, 5.329, 7.873], [0.0, 5.328, 7.87], [-1.536, 2.666, 7.872], [-3.075, 5.331, 9.77], [-1.537, 2.667, 9.769], [1.535, 2.663, 9.772], [-0.003, 5.327, 9.772], [3.077, 1.778, 10.387], [1.539, 4.441, 10.387], [-0.004, 1.778, 10.423], [-1.541, 4.441, 10.424], [3.152, 1.783, 13.1], [1.615, 4.446, 13.1], [-1.472, 4.432, 13.135], [0.066, 1.768, 13.132], [4.615, 0.861, 15.695], [3.077, 3.525, 15.704], [1.544, 0.86, 15.717], [0.008, 3.52, 15.716], [3.013, 5.26, 18.391], [4.552, 2.593, 18.39], [-0.075, 5.254, 18.33], [1.471, 2.595, 18.354], [1.411, 4.345, 20.985], [2.958, 1.668, 20.985], [-1.658, 4.343, 21.108], [-0.098, 1.692, 21.058]]}, "structure_relaxed_in_r2scan": {"lattice_angstrom": [[6.152, 0.0, 0.0], [-3.076, 5.327, 0.0], [-0.253, 1.585, 38.293]], "species": ["Mg", "In", "In", "In", "Mg", "Mg", "Mg", "Mg", "C", "C", "C", "C", "Si", "Si", "Si", "Si", "C", "C", "C", "C", "Si", "Si", "Si", "Si", "C", "C", "C", "C", "Si", "Si", "Si", "Si", "C", "C", "C", "C", "Si", "Si", "Si", "Si", "C", "C", "C", "C", "Si", "Si", "Si", "Si", "C", "C", "C", "C", "Si", "Si", "Si", "Si", "C", "C", "C", "C", "Si", "Si", "Si", "Si", "C", "C", "C", "C", "Si", "Si", "Si", "Si", "C", "C", "C", "C", "Si", "Si", "Si", "Si", "In", "In", "Mg", "Mg", "Mg", "Mg", "In", "In", "In", "In", "Mg", "Mg", "In", "In", "Mg", "Mg"], "cartesian_positions_angstrom": [[1.533, 4.442, -14.669], [0.004, 1.76, -14.534], [-1.547, 4.438, -14.53], [3.07, 1.779, -14.506], [0.012, 3.558, -12.066], [1.531, 0.882, -12.033], [4.618, 0.868, -12.046], [3.06, 3.568, -12.045], [-1.542, 2.659, -10.435], [-0.006, 5.324, -10.426], [1.534, 2.658, -10.427], [-3.078, 5.324, -10.425], [3.073, 1.772, -9.762], [-1.54, 4.434, -9.762], [-0.004, 1.773, -9.763], [1.534, 4.435, -9.762], [-1.54, 4.436, -7.874], [3.073, 1.773, -7.874], [-0.004, 1.774, -7.874], [1.534, 4.437, -7.874], [1.535, 0.885, -7.243], [4.611, 0.886, -7.241], [3.073, 3.549, -7.242], [-0.003, 3.548, -7.24], [-0.002, 3.55, -5.348], [1.536, 0.886, -5.349], [3.074, 3.55, -5.349], [4.612, 0.886, -5.348], [1.536, 4.438, -4.722], [3.074, 1.774, -4.722], [-1.54, 4.438, -4.722], [-0.002, 1.774, -4.722], [1.538, 4.44, -2.836], [3.076, 1.776, -2.836], [-1.538, 4.44, -2.836], [0.0, 1.776, -2.836], [0.0, 0.0, -2.205], [-1.538, 2.664, -2.205], [3.076, 0.0, -2.205], [1.538, 2.664, -2.205], [0.0, 0.0, -0.312], [-1.538, 2.664, -0.312], [3.076, 0.0, -0.312], [1.538, 2.664, -0.312], [1.538, 4.44, 0.312], [3.076, 1.776, 0.312], [-1.538, 4.44, 0.312], [0.0, 1.776, 0.312], [1.538, 4.44, 2.199], [3.076, 1.776, 2.199], [-1.538, 4.44, 2.199], [0.0, 1.776, 2.199], [0.0, 3.552, 2.83], [1.538, 0.888, 2.83], [3.076, 3.552, 2.83], [4.614, 0.888, 2.83], [0.003, 3.552, 4.72], [1.541, 0.888, 4.72], [3.08, 3.552, 4.721], [4.618, 0.889, 4.721], [1.541, 4.44, 5.353], [3.079, 1.776, 5.354], [-1.533, 4.44, 5.354], [0.004, 1.777, 5.354], [-1.531, 4.441, 7.237], [0.007, 1.777, 7.238], [1.543, 4.44, 7.237], [3.081, 1.776, 7.238], [1.544, 2.664, 7.875], [-3.068, 5.329, 7.878], [0.006, 5.328, 7.875], [-1.53, 2.666, 7.878], [-3.065, 5.332, 9.769], [-1.528, 2.668, 9.769], [1.547, 2.667, 9.775], [0.01, 5.331, 9.775], [3.089, 1.781, 10.387], [1.552, 4.445, 10.386], [0.006, 1.778, 10.438], [-1.532, 4.442, 10.439], [3.143, 1.802, 13.069], [1.61, 4.465, 13.067], [-1.468, 4.456, 13.101], [0.069, 1.792, 13.102], [4.603, 0.857, 15.661], [3.064, 3.521, 15.661], [1.537, 0.862, 15.691], [0.0, 3.526, 15.695], [2.988, 5.252, 18.364], [4.525, 2.594, 18.356], [-0.096, 5.247, 18.307], [1.45, 2.587, 18.326], [1.379, 4.323, 21.015], [2.918, 1.658, 21.007], [-1.683, 4.328, 21.127], [-0.13, 1.674, 21.055]]}}, {"contact_face": "(100)", "contact_strains_percent": [4.9, -3.1], "area_angstrom2": 57.4, "formula": "C63In16Mg19Si64", "electron_barrier_eV": 1.61, "hole_barrier_eV": 1.53, "interface_energy_J_per_m2": 1.47, "rough_electron_barrier_at_the_opposite_face_eV": 1.81, "k_mesh": [6, 4, 1], "largest_force_eV_per_angstrom": 0.054, "relaxation_settled": true, "thickest_mixed_layer_angstrom": 0.0, "contact_atoms": 35, "contact_atoms_over_3.6_angstrom_from_the_semiconductors": 23, "structure_from_the_learned_potential": {"lattice_angstrom": [[-0.0, 5.327, 0.0], [-10.765, -2.664, 0.0], [0.373, 2.31, 37.282]], "species": ["Mg", "Mg", "Mg", "Mg", "In", "In", "In", "In", "Mg", "Mg", "Mg", "Mg", "Mg", "C", "C", "C", "C", "C", "C", "C", "Si", "Si", "Si", "Si", "Si", "Si", "Si", "C", "C", "C", "C", "C", "C", "C", "Si", "Si", "Si", "Si", "Si", "Si", "Si", "C", "C", "C", "C", "C", "C", "C", "Si", "Si", "Si", "Si", "Si", "Si", "Si", "C", "C", "C", "C", "C", "C", "C", "Si", "Si", "Si", "Si", "Si", "Si", "Si", "C", "C", "C", "C", "C", "C", "C", "Si", "Si", "Si", "Si", "Si", "Si", "Si", "C", "C", "C", "C", "C", "C", "C", "Si", "Si", "Si", "Si", "Si", "Si", "Si", "C", "C", "C", "C", "C", "C", "C", "Si", "Si", "Si", "Si", "Si", "Si", "Si", "C", "C", "C", "C", "C", "C", "C", "Si", "Si", "Si", "Si", "Si", "Si", "Si", "C", "C", "C", "C", "C", "C", "C", "Si", "Si", "Si", "Si", "Si", "Si", "Si", "Si", "In", "In", "In", "In", "Mg", "Mg", "Mg", "Mg", "Mg", "Mg", "In", "In", "In", "In", "Mg", "Mg", "Mg", "Mg", "In", "In", "In", "In"], "cartesian_positions_angstrom": [[-0.485, 0.045, -15.608], [-3.076, 2.822, -15.51], [-8.445, -0.811, -15.534], [-5.868, 1.049, -15.342], [-8.674, 1.882, -14.316], [-3.146, 0.15, -14.232], [-0.332, 2.761, -14.024], [-5.835, 3.677, -13.833], [-3.072, 3.523, -11.958], [-9.211, -1.788, -11.936], [-4.713, 0.936, -11.94], [-1.459, 0.909, -11.934], [-7.702, 0.887, -11.873], [-3.081, -0.014, -10.441], [-0.007, 0.038, -10.436], [-9.189, -0.027, -10.428], [-6.152, 0.047, -10.422], [-4.586, 2.642, -10.414], [-1.576, 2.64, -10.413], [-7.726, 2.645, -10.407], [-1.514, 4.419, -9.805], [-4.643, -0.904, -9.807], [-9.266, 1.756, -9.786], [-10.758, -0.85, -9.786], [-7.658, -0.913, -9.779], [-6.164, 1.82, -9.768], [-3.08, 1.757, -9.724], [-1.537, 4.435, -7.893], [-4.617, -0.891, -7.893], [-9.242, 1.769, -7.88], [-10.765, -0.88, -7.88], [-7.679, -0.891, -7.875], [-6.153, 1.786, -7.868], [-3.077, 1.761, -7.85], [-9.226, -1.778, -7.258], [-3.076, 3.551, -7.255], [-7.694, 0.888, -7.255], [-1.53, 0.881, -7.248], [-4.622, 0.881, -7.243], [-0.004, 3.55, -7.242], [-6.149, 3.554, -7.237], [-1.534, 0.884, -5.35], [-9.227, -1.777, -5.355], [-10.768, 0.888, -5.347], [-6.15, 3.554, -5.344], [-7.69, 0.889, -5.353], [-3.076, 3.552, -5.355], [-4.616, 0.884, -5.347], [-10.764, -0.889, -4.728], [-7.691, -0.887, -4.729], [-9.228, 1.776, -4.729], [-4.612, -0.89, -4.724], [-6.153, 1.776, -4.727], [-1.539, 4.438, -4.726], [-3.075, 1.774, -4.731], [-10.765, -0.888, -2.836], [-7.69, -0.888, -2.836], [-9.227, 1.776, -2.836], [-4.614, -0.888, -2.836], [-6.152, 1.776, -2.836], [-1.538, 4.44, -2.836], [-3.076, 1.776, -2.836], [-9.227, 0.0, -2.205], [-6.152, -0.0, -2.205], [-7.69, 2.664, -2.205], [-3.076, -0.0, -2.205], [-4.614, 2.664, -2.205], [0.0, 0.0, -2.205], [-1.538, 2.664, -2.205], [-9.227, 0.0, -0.312], [-6.152, -0.0, -0.312], [-7.69, 2.664, -0.312], [-3.076, -0.0, -0.312], [-4.614, 2.664, -0.312], [0.0, 0.0, -0.312], [-1.538, 2.664, -0.312], [-10.765, -0.888, 0.312], [-7.69, -0.888, 0.312], [-9.227, 1.776, 0.312], [-4.614, -0.888, 0.312], [-6.152, 1.776, 0.312], [-1.538, 4.44, 0.312], [-3.076, 1.776, 0.312], [-10.765, -0.888, 2.199], [-7.69, -0.888, 2.199], [-9.227, 1.776, 2.199], [-4.614, -0.888, 2.199], [-6.152, 1.776, 2.199], [-1.538, 4.44, 2.199], [-3.076, 1.776, 2.199], [-1.538, 0.888, 2.83], [-9.227, -1.776, 2.83], [-10.765, 0.888, 2.83], [-6.152, 3.552, 2.83], [-7.69, 0.888, 2.83], [-3.076, 3.552, 2.83], [-4.614, 0.888, 2.83], [-1.538, 0.889, 4.728], [-9.227, -1.774, 4.727], [-10.765, 0.891, 4.728], [-6.151, 3.552, 4.728], [-7.688, 0.89, 4.728], [-3.076, 3.554, 4.728], [-4.614, 0.889, 4.729], [-10.766, -0.885, 5.346], [-7.688, -0.886, 5.348], [-9.225, 1.777, 5.349], [-4.614, -0.887, 5.352], [-6.15, 1.777, 5.352], [-1.539, 4.44, 5.35], [-3.076, 1.778, 5.348], [-7.687, -0.886, 7.238], [-10.765, -0.886, 7.236], [-3.075, 1.778, 7.24], [-9.224, 1.774, 7.241], [-6.149, 1.777, 7.246], [-4.614, -0.887, 7.246], [-1.54, 4.438, 7.242], [-10.764, 2.666, 7.858], [-7.687, 2.671, 7.868], [-3.077, 0.007, 7.871], [-9.224, -0.006, 7.87], [-4.609, 2.664, 7.878], [-6.155, 0.0, 7.878], [-1.538, 2.659, 7.874], [-10.765, -2.661, 9.753], [-7.688, 2.677, 9.766], [-3.081, 0.015, 9.769], [-9.222, -0.014, 9.768], [-4.608, 2.664, 9.779], [-6.161, 0.001, 9.782], [-1.54, 2.654, 9.778], [-9.224, 1.767, 10.351], [-1.542, 4.439, 10.357], [-4.613, -0.884, 10.389], [-6.157, 1.785, 10.391], [-10.761, -0.89, 10.414], [-7.689, -0.887, 10.466], [-3.076, 1.782, 10.467], [-10.715, -1.033, 12.826], [-9.299, 1.763, 12.963], [-1.474, 4.579, 12.967], [-4.616, -0.77, 13.052], [-6.123, 1.782, 13.063], [-2.847, 1.941, 13.316], [-7.9, -0.914, 13.338], [-0.101, 2.65, 15.231], [-7.966, 1.543, 15.488], [-5.44, 3.286, 15.57], [-2.763, -0.433, 15.502], [-5.386, 0.627, 17.066], [-2.763, 2.267, 16.785], [-8.191, -1.107, 16.748], [0.023, 5.103, 16.892], [-5.454, 3.33, 18.669], [-2.691, -0.216, 18.581], [-8.094, 1.475, 18.546], [-0.113, 2.352, 18.472], [-5.408, 0.665, 20.237], [-2.819, 2.5, 20.049], [-8.161, -1.178, 19.987], [0.016, 4.956, 20.067]]}, "structure_relaxed_in_r2scan": {"lattice_angstrom": [[0.0, 5.327, 0.0], [-10.765, -2.664, 0.0], [0.379, 2.339, 37.369]], "species": ["Mg", "Mg", "Mg", "Mg", "In", "In", "In", "In", "Mg", "Mg", "Mg", "Mg", "Mg", "C", "C", "C", "C", "C", "C", "C", "Si", "Si", "Si", "Si", "Si", "Si", "Si", "C", "C", "C", "C", "C", "C", "C", "Si", "Si", "Si", "Si", "Si", "Si", "Si", "C", "C", "C", "C", "C", "C", "C", "Si", "Si", "Si", "Si", "Si", "Si", "Si", "C", "C", "C", "C", "C", "C", "C", "Si", "Si", "Si", "Si", "Si", "Si", "Si", "C", "C", "C", "C", "C", "C", "C", "Si", "Si", "Si", "Si", "Si", "Si", "Si", "C", "C", "C", "C", "C", "C", "C", "Si", "Si", "Si", "Si", "Si", "Si", "Si", "C", "C", "C", "C", "C", "C", "C", "Si", "Si", "Si", "Si", "Si", "Si", "Si", "C", "C", "C", "C", "C", "C", "C", "Si", "Si", "Si", "Si", "Si", "Si", "Si", "C", "C", "C", "C", "C", "C", "C", "Si", "Si", "Si", "Si", "Si", "Si", "Si", "Si", "In", "In", "In", "In", "Mg", "Mg", "Mg", "Mg", "Mg", "Mg", "In", "In", "In", "In", "Mg", "Mg", "Mg", "Mg", "In", "In", "In", "In"], "cartesian_positions_angstrom": [[-0.485, 0.078, -15.698], [-3.08, 2.816, -15.577], [-8.43, -0.786, -15.59], [-5.861, 1.056, -15.385], [-8.696, 1.917, -14.318], [-3.1, 0.175, -14.235], [-0.342, 2.722, -14.05], [-5.852, 3.682, -13.89], [-3.072, 3.533, -11.919], [-9.221, -1.788, -11.898], [-4.677, 0.912, -11.891], [-1.473, 0.906, -11.887], [-7.706, 0.901, -11.851], [-3.078, -0.013, -10.419], [-0.008, 0.038, -10.428], [-9.19, -0.024, -10.422], [-6.149, 0.045, -10.421], [-4.583, 2.642, -10.408], [-1.575, 2.642, -10.404], [-7.724, 2.648, -10.403], [-1.513, 4.42, -9.785], [-4.64, -0.905, -9.786], [-9.264, 1.758, -9.774], [-10.758, -0.852, -9.772], [-7.658, -0.911, -9.771], [-6.162, 1.82, -9.762], [-3.077, 1.76, -9.708], [-1.534, 4.436, -7.885], [-4.619, -0.891, -7.886], [-9.242, 1.769, -7.878], [-10.764, -0.878, -7.876], [-7.677, -0.892, -7.876], [-6.152, 1.786, -7.87], [-3.077, 1.764, -7.841], [-9.226, -1.776, -7.255], [-3.076, 3.553, -7.248], [-7.693, 0.888, -7.254], [-1.529, 0.883, -7.242], [-4.622, 0.883, -7.24], [-0.003, 3.551, -7.235], [-6.15, 3.553, -7.235], [-1.535, 0.885, -5.347], [-9.226, -1.776, -5.355], [-10.767, 0.887, -5.343], [-6.15, 3.552, -5.343], [-7.691, 0.888, -5.354], [-3.076, 3.554, -5.351], [-4.617, 0.885, -5.346], [-10.764, -0.889, -4.725], [-7.69, -0.887, -4.727], [-9.228, 1.776, -4.727], [-4.614, -0.888, -4.722], [-6.154, 1.775, -4.725], [-1.538, 4.438, -4.723], [-3.076, 1.775, -4.728], [-10.765, -0.888, -2.836], [-7.69, -0.888, -2.836], [-9.227, 1.776, -2.836], [-4.614, -0.888, -2.836], [-6.152, 1.776, -2.836], [-1.538, 4.44, -2.836], [-3.076, 1.776, -2.836], [-9.227, 0.0, -2.205], [-6.152, 0.0, -2.205], [-7.69, 2.664, -2.205], [-3.076, 0.0, -2.205], [-4.614, 2.664, -2.205], [0.0, 0.0, -2.205], [-1.538, 2.664, -2.205], [-9.227, 0.0, -0.312], [-6.152, 0.0, -0.312], [-7.69, 2.664, -0.312], [-3.076, 0.0, -0.312], [-4.614, 2.664, -0.312], [0.0, 0.0, -0.312], [-1.538, 2.664, -0.312], [-10.765, -0.888, 0.312], [-7.69, -0.888, 0.312], [-9.227, 1.776, 0.312], [-4.614, -0.888, 0.312], [-6.152, 1.776, 0.312], [-1.538, 4.44, 0.312], [-3.076, 1.776, 0.312], [-10.765, -0.888, 2.199], [-7.69, -0.888, 2.199], [-9.227, 1.776, 2.199], [-4.614, -0.888, 2.199], [-6.152, 1.776, 2.199], [-1.538, 4.44, 2.199], [-3.076, 1.776, 2.199], [-1.538, 0.888, 2.83], [-9.227, -1.776, 2.83], [-10.765, 0.888, 2.83], [-6.152, 3.552, 2.83], [-7.69, 0.888, 2.83], [-3.076, 3.552, 2.83], [-4.614, 0.888, 2.83], [-1.54, 0.888, 4.726], [-9.226, -1.776, 4.726], [-10.766, 0.889, 4.726], [-6.152, 3.551, 4.728], [-7.688, 0.887, 4.726], [-3.078, 3.552, 4.726], [-4.614, 0.887, 4.728], [-10.766, -0.887, 5.345], [-7.688, -0.888, 5.349], [-9.225, 1.775, 5.347], [-4.615, -0.888, 5.353], [-6.151, 1.775, 5.352], [-1.541, 4.439, 5.349], [-3.077, 1.777, 5.35], [-7.688, -0.889, 7.24], [-10.765, -0.887, 7.233], [-3.076, 1.777, 7.242], [-9.223, 1.773, 7.24], [-6.149, 1.774, 7.248], [-4.614, -0.889, 7.248], [-1.541, 4.438, 7.242], [-10.764, 2.665, 7.853], [-7.686, 2.667, 7.873], [-3.079, 0.006, 7.874], [-9.224, -0.007, 7.867], [-4.609, 2.662, 7.88], [-6.155, -0.003, 7.88], [-1.539, 2.658, 7.872], [-10.763, -2.662, 9.747], [-7.687, 2.667, 9.779], [-3.079, 0.008, 9.78], [-9.224, -0.013, 9.769], [-4.61, 2.662, 9.789], [-6.156, -0.002, 9.789], [-1.536, 2.654, 9.777], [-9.227, 1.767, 10.348], [-1.537, 4.437, 10.354], [-4.613, -0.887, 10.39], [-6.151, 1.778, 10.39], [-10.76, -0.893, 10.391], [-7.69, -0.891, 10.476], [-3.074, 1.78, 10.479], [-10.717, -1.058, 12.794], [-9.324, 1.757, 12.96], [-1.462, 4.56, 12.952], [-4.616, -0.778, 13.032], [-6.161, 1.76, 13.043], [-2.852, 1.924, 13.279], [-7.886, -0.919, 13.284], [-0.098, 2.724, 15.167], [-7.961, 1.553, 15.468], [-5.44, 3.264, 15.535], [-2.777, -0.511, 15.454], [-5.355, 0.607, 17.053], [-2.696, 2.18, 16.752], [-8.192, -1.083, 16.748], [-0.018, 5.189, 16.873], [-5.476, 3.34, 18.682], [-2.683, -0.282, 18.588], [-8.093, 1.505, 18.553], [-0.126, 2.441, 18.486], [-5.391, 0.677, 20.239], [-2.811, 2.433, 20.072], [-8.189, -1.134, 20.028], [0.004, 5.07, 20.082]]}}, {"contact_face": "(111)", "contact_strains_percent": [-0.1, -2.6], "area_angstrom2": 65.5, "formula": "C72In19Mg18Si72", "electron_barrier_eV": 1.62, "hole_barrier_eV": 1.52, "interface_energy_J_per_m2": 1.61, "rough_electron_barrier_at_the_opposite_face_eV": 1.56, "k_mesh": [6, 2, 1], "largest_force_eV_per_angstrom": 0.046, "relaxation_settled": true, "thickest_mixed_layer_angstrom": 0.0, "contact_atoms": 37, "contact_atoms_over_3.6_angstrom_from_the_semiconductors": 23, "structure_from_the_learned_potential": {"lattice_angstrom": [[0.0, 5.327, 0.0], [-12.303, 0.0, 0.0], [-0.423, 1.237, 36.109]], "species": ["In", "In", "In", "In", "In", "In", "Mg", "Mg", "Mg", "Mg", "Mg", "Mg", "C", "C", "C", "C", "C", "C", "C", "C", "Si", "Si", "Si", "Si", "Si", "Si", "Si", "Si", "C", "C", "C", "C", "C", "C", "C", "C", "Si", "Si", "Si", "Si", "Si", "Si", "Si", "Si", "C", "C", "C", "C", "C", "C", "C", "C", "Si", "Si", "Si", "Si", "Si", "Si", "Si", "Si", "C", "C", "C", "C", "C", "C", "C", "C", "Si", "Si", "Si", "Si", "Si", "Si", "Si", "Si", "C", "C", "C", "C", "C", "C", "C", "C", "Si", "Si", "Si", "Si", "Si", "Si", "Si", "Si", "C", "C", "C", "C", "C", "C", "C", "C", "Si", "Si", "Si", "Si", "Si", "Si", "Si", "Si", "C", "C", "C", "C", "C", "C", "C", "C", "Si", "Si", "Si", "Si", "Si", "Si", "Si", "Si", "C", "C", "C", "C", "C", "C", "C", "C", "Si", "Si", "Si", "Si", "Si", "Si", "Si", "Si", "C", "C", "C", "C", "C", "C", "C", "C", "Si", "Si", "Si", "Si", "Si", "Si", "Si", "Si", "In", "In", "Mg", "In", "In", "Mg", "Mg", "In", "In", "In", "Mg", "Mg", "Mg", "In", "In", "In", "Mg", "Mg", "Mg", "In", "In", "In", "Mg", "Mg", "Mg"], "cartesian_positions_angstrom": [[-10.994, 5.457, -14.871], [-7.148, 3.14, -14.777], [-3.009, 1.691, -14.579], [-5.922, 0.382, -14.295], [-1.413, 4.388, -14.222], [-9.97, 2.922, -13.727], [-7.828, 1.002, -12.014], [-6.25, 3.59, -11.942], [-2.979, 3.53, -11.954], [-1.466, 0.922, -11.932], [-4.582, 0.911, -11.895], [-10.79, 0.858, -11.868], [-9.224, 0.044, -10.458], [-3.082, 5.316, -10.441], [-12.31, 0.042, -10.436], [-4.619, 2.657, -10.429], [-7.655, 2.65, -10.418], [-6.155, 5.321, -10.423], [-1.577, 2.638, -10.405], [-10.769, 2.629, -10.394], [-10.766, 4.4, -9.869], [-7.737, 4.434, -9.801], [-1.492, 4.42, -9.796], [-9.233, 1.812, -9.767], [-12.301, 1.809, -9.756], [-4.62, 4.43, -9.743], [-6.168, 1.764, -9.73], [-3.071, 1.767, -9.718], [-10.764, 4.443, -7.918], [-7.694, 4.439, -7.894], [-1.538, 4.438, -7.892], [-4.614, 4.431, -7.87], [-9.219, 1.78, -7.869], [-6.145, 1.766, -7.859], [-3.087, 1.764, -7.853], [-0.009, 1.782, -7.862], [-10.764, 0.884, -7.264], [-9.238, 3.556, -7.255], [-12.292, 3.558, -7.254], [-6.164, 3.548, -7.244], [-7.698, 0.882, -7.242], [-3.067, 3.549, -7.24], [-1.53, 0.882, -7.24], [-4.617, 0.879, -7.222], [-12.301, 3.556, -5.354], [-1.538, 0.884, -5.347], [-9.229, 3.555, -5.354], [-10.764, 0.887, -5.358], [-6.153, 3.55, -5.351], [-7.689, 0.885, -5.348], [-3.074, 3.55, -5.349], [-4.614, 0.884, -5.339], [-10.765, 4.442, -4.728], [-12.3, 1.776, -4.731], [-7.692, 4.438, -4.725], [-9.23, 1.777, -4.731], [-4.614, 4.435, -4.722], [-6.155, 1.773, -4.723], [-1.534, 4.438, -4.724], [-3.073, 1.773, -4.722], [-10.765, 4.44, -2.836], [-12.303, 1.776, -2.836], [-7.69, 4.44, -2.836], [-9.227, 1.776, -2.836], [-4.614, 4.44, -2.836], [-6.152, 1.776, -2.836], [-1.538, 4.44, -2.836], [-3.076, 1.776, -2.836], [-9.227, 5.327, -2.205], [-10.765, 2.664, -2.205], [-6.152, 5.327, -2.205], [-7.69, 2.664, -2.205], [-3.076, 5.327, -2.205], [-4.614, 2.664, -2.205], [0.0, 0.0, -2.205], [-1.538, 2.664, -2.205], [-9.227, 5.327, -0.312], [-10.765, 2.664, -0.312], [-6.152, 5.327, -0.312], [-7.69, 2.664, -0.312], [-3.076, 5.327, -0.312], [-4.614, 2.664, -0.312], [0.0, 0.0, -0.312], [-1.538, 2.664, -0.312], [-10.765, 4.44, 0.312], [-12.303, 1.776, 0.312], [-7.69, 4.44, 0.312], [-9.227, 1.776, 0.312], [-4.614, 4.44, 0.312], [-6.152, 1.776, 0.312], [-1.538, 4.44, 0.312], [-3.076, 1.776, 0.312], [-10.765, 4.44, 2.199], [-12.303, 1.776, 2.199], [-7.69, 4.44, 2.199], [-9.227, 1.776, 2.199], [-4.614, 4.44, 2.199], [-6.152, 1.776, 2.199], [-1.538, 4.44, 2.199], [-3.076, 1.776, 2.199], [-12.303, 3.552, 2.83], [-1.538, 0.888, 2.83], [-9.227, 3.552, 2.83], [-10.765, 0.888, 2.83], [-6.152, 3.552, 2.83], [-7.69, 0.888, 2.83], [-3.076, 3.552, 2.83], [-4.614, 0.888, 2.83], [-12.303, 3.555, 4.727], [-1.538, 0.891, 4.727], [-9.228, 3.553, 4.728], [-10.764, 0.89, 4.727], [-6.151, 3.553, 4.731], [-7.689, 0.89, 4.73], [-3.076, 3.552, 4.73], [-4.614, 0.887, 4.729], [-10.764, 4.442, 5.348], [-12.301, 1.778, 5.344], [-7.69, 4.441, 5.349], [-9.228, 1.778, 5.35], [-4.612, 4.44, 5.353], [-6.152, 1.777, 5.351], [-1.538, 4.443, 5.346], [-3.078, 1.774, 5.347], [-7.69, 4.443, 7.241], [-3.076, 1.768, 7.24], [-12.299, 1.778, 7.236], [-10.764, 4.443, 7.242], [-1.537, 4.442, 7.24], [-6.151, 1.777, 7.248], [-9.229, 1.78, 7.246], [-4.609, 4.439, 7.253], [-1.54, 2.661, 7.849], [-12.301, 5.331, 7.863], [-7.691, 2.671, 7.872], [-6.154, 5.325, 7.873], [-4.608, 2.66, 7.874], [-9.227, 5.33, 7.875], [-10.766, 2.672, 7.873], [-3.069, 5.326, 7.885], [-1.55, 2.652, 9.724], [-7.695, 2.678, 9.77], [-12.305, 5.334, 9.762], [-6.158, 5.321, 9.775], [-9.231, 5.332, 9.77], [-4.6, 2.656, 9.776], [-10.772, 2.685, 9.781], [-3.06, 5.323, 9.81], [-6.155, 1.778, 10.363], [-9.235, 1.78, 10.392], [-4.613, 4.438, 10.394], [-1.508, 4.408, 10.402], [-0.01, 1.786, 10.381], [-10.768, 4.466, 10.445], [-7.702, 4.45, 10.45], [-3.059, 1.783, 10.451], [-0.642, 3.096, 12.763], [-6.107, 1.892, 12.99], [-11.551, 0.299, 12.932], [-4.716, 4.469, 13.061], [-9.052, 1.707, 13.059], [-7.974, 4.348, 13.248], [-3.125, 1.65, 13.26], [-10.738, 3.13, 14.922], [-2.43, 4.563, 14.959], [-6.71, 0.596, 15.48], [-5.282, 3.328, 15.811], [-9.662, 0.367, 15.823], [-1.158, 1.89, 15.727], [-4.118, 0.894, 17.111], [-8.244, 2.871, 16.994], [-0.038, 4.682, 17.03], [-7.012, 5.392, 18.324], [-11.132, 2.047, 17.979], [-2.86, 3.652, 17.936], [-5.682, 2.816, 19.092], [-9.881, 4.706, 19.084], [-1.638, 1.192, 19.015], [-8.743, 1.999, 20.02], [-0.414, 3.824, 20.055], [-4.39, 5.437, 20.149]]}, "structure_relaxed_in_r2scan": {"lattice_angstrom": [[0.0, 5.327, 0.0], [-12.303, 0.0, 0.0], [-0.375, 1.218, 36.091]], "species": ["In", "In", "In", "In", "In", "In", "Mg", "Mg", "Mg", "Mg", "Mg", "Mg", "C", "C", "C", "C", "C", "C", "C", "C", "Si", "Si", "Si", "Si", "Si", "Si", "Si", "Si", "C", "C", "C", "C", "C", "C", "C", "C", "Si", "Si", "Si", "Si", "Si", "Si", "Si", "Si", "C", "C", "C", "C", "C", "C", "C", "C", "Si", "Si", "Si", "Si", "Si", "Si", "Si", "Si", "C", "C", "C", "C", "C", "C", "C", "C", "Si", "Si", "Si", "Si", "Si", "Si", "Si", "Si", "C", "C", "C", "C", "C", "C", "C", "C", "Si", "Si", "Si", "Si", "Si", "Si", "Si", "Si", "C", "C", "C", "C", "C", "C", "C", "C", "Si", "Si", "Si", "Si", "Si", "Si", "Si", "Si", "C", "C", "C", "C", "C", "C", "C", "C", "Si", "Si", "Si", "Si", "Si", "Si", "Si", "Si", "C", "C", "C", "C", "C", "C", "C", "C", "Si", "Si", "Si", "Si", "Si", "Si", "Si", "Si", "C", "C", "C", "C", "C", "C", "C", "C", "Si", "Si", "Si", "Si", "Si", "Si", "Si", "Si", "In", "In", "Mg", "In", "In", "Mg", "Mg", "In", "In", "In", "Mg", "Mg", "Mg", "In", "In", "In", "Mg", "Mg", "Mg", "In", "In", "In", "Mg", "Mg", "Mg"], "cartesian_positions_angstrom": [[-10.976, 5.496, -14.889], [-7.167, 3.278, -14.86], [-3.021, 1.705, -14.546], [-5.97, 0.519, -14.249], [-1.404, 4.434, -14.233], [-9.913, 3.002, -13.681], [-7.822, 0.979, -11.965], [-6.264, 3.575, -11.955], [-2.947, 3.513, -11.943], [-1.47, 0.899, -11.911], [-4.574, 0.908, -11.874], [-10.783, 0.846, -11.866], [-9.222, 0.038, -10.447], [-3.081, 5.309, -10.435], [-12.307, 0.039, -10.429], [-4.616, 2.652, -10.433], [-7.654, 2.644, -10.412], [-6.152, 5.311, -10.421], [-1.57, 2.633, -10.4], [-10.767, 2.627, -10.393], [-10.766, 4.397, -9.855], [-7.733, 4.426, -9.793], [-1.49, 4.415, -9.787], [-9.234, 1.807, -9.758], [-12.297, 1.804, -9.752], [-4.619, 4.421, -9.744], [-6.164, 1.76, -9.73], [-3.067, 1.763, -9.719], [-10.765, 4.44, -7.916], [-7.696, 4.434, -7.89], [-1.536, 4.436, -7.889], [-4.612, 4.427, -7.868], [-9.218, 1.779, -7.866], [-6.144, 1.762, -7.858], [-3.086, 1.76, -7.852], [-0.008, 1.779, -7.86], [-10.764, 0.883, -7.262], [-9.238, 3.554, -7.253], [-12.293, 3.554, -7.252], [-6.162, 3.545, -7.244], [-7.696, 0.88, -7.242], [-3.067, 3.545, -7.24], [-1.531, 0.881, -7.239], [-4.616, 0.875, -7.224], [-12.301, 3.554, -5.352], [-1.539, 0.883, -5.346], [-9.23, 3.553, -5.352], [-10.765, 0.885, -5.357], [-6.154, 3.548, -5.35], [-7.69, 0.883, -5.348], [-3.074, 3.548, -5.348], [-4.615, 0.881, -5.339], [-10.765, 4.441, -4.726], [-12.3, 1.775, -4.73], [-7.694, 4.437, -4.724], [-9.23, 1.775, -4.73], [-4.615, 4.434, -4.722], [-6.155, 1.772, -4.723], [-1.535, 4.437, -4.724], [-3.074, 1.771, -4.722], [-10.765, 4.44, -2.836], [-12.303, 1.776, -2.836], [-7.69, 4.44, -2.836], [-9.227, 1.776, -2.836], [-4.614, 4.44, -2.836], [-6.152, 1.776, -2.836], [-1.538, 4.44, -2.836], [-3.076, 1.776, -2.836], [-9.227, 5.327, -2.205], [-10.765, 2.664, -2.205], [-6.152, 5.327, -2.205], [-7.69, 2.664, -2.205], [-3.076, 5.327, -2.205], [-4.614, 2.664, -2.205], [0.0, 0.0, -2.205], [-1.538, 2.664, -2.205], [-9.227, 5.327, -0.312], [-10.765, 2.664, -0.312], [-6.152, 5.327, -0.312], [-7.69, 2.664, -0.312], [-3.076, 5.327, -0.312], [-4.614, 2.664, -0.312], [0.0, 0.0, -0.312], [-1.538, 2.664, -0.312], [-10.765, 4.44, 0.312], [-12.303, 1.776, 0.312], [-7.69, 4.44, 0.312], [-9.227, 1.776, 0.312], [-4.614, 4.44, 0.312], [-6.152, 1.776, 0.312], [-1.538, 4.44, 0.312], [-3.076, 1.776, 0.312], [-10.765, 4.44, 2.199], [-12.303, 1.776, 2.199], [-7.69, 4.44, 2.199], [-9.227, 1.776, 2.199], [-4.614, 4.44, 2.199], [-6.152, 1.776, 2.199], [-1.538, 4.44, 2.199], [-3.076, 1.776, 2.199], [-12.303, 3.552, 2.83], [-1.538, 0.888, 2.83], [-9.227, 3.552, 2.83], [-10.765, 0.888, 2.83], [-6.152, 3.552, 2.83], [-7.69, 0.888, 2.83], [-3.076, 3.552, 2.83], [-4.614, 0.888, 2.83], [-12.303, 3.554, 4.723], [-1.537, 0.889, 4.723], [-9.227, 3.552, 4.725], [-10.764, 0.889, 4.722], [-6.15, 3.551, 4.728], [-7.689, 0.889, 4.726], [-3.077, 3.55, 4.727], [-4.616, 0.886, 4.725], [-10.765, 4.441, 5.349], [-12.3, 1.777, 5.346], [-7.689, 4.441, 5.353], [-9.227, 1.777, 5.353], [-4.613, 4.44, 5.358], [-6.152, 1.776, 5.356], [-1.539, 4.441, 5.348], [-3.079, 1.771, 5.349], [-7.69, 4.442, 7.241], [-3.08, 1.768, 7.238], [-12.298, 1.779, 7.233], [-10.765, 4.444, 7.238], [-1.538, 4.441, 7.236], [-6.15, 1.776, 7.249], [-9.229, 1.78, 7.244], [-4.611, 4.44, 7.255], [-1.542, 2.659, 7.848], [-12.302, 5.332, 7.863], [-7.691, 2.67, 7.876], [-6.156, 5.325, 7.882], [-4.608, 2.66, 7.881], [-9.228, 5.328, 7.879], [-10.764, 2.675, 7.874], [-3.068, 5.325, 7.89], [-1.544, 2.653, 9.723], [-7.692, 2.676, 9.775], [-12.306, 5.339, 9.765], [-6.153, 5.324, 9.79], [-9.232, 5.333, 9.771], [-4.603, 2.661, 9.786], [-10.765, 2.688, 9.787], [-3.056, 5.321, 9.821], [-6.154, 1.779, 10.368], [-9.231, 1.779, 10.384], [-4.611, 4.437, 10.402], [-1.505, 4.407, 10.395], [-0.006, 1.794, 10.363], [-10.77, 4.471, 10.458], [-7.706, 4.452, 10.47], [-3.054, 1.786, 10.474], [-0.644, 3.078, 12.729], [-6.142, 1.925, 12.977], [-11.557, 0.25, 12.899], [-4.725, 4.502, 13.055], [-9.077, 1.681, 13.012], [-8.0, 4.342, 13.201], [-3.154, 1.692, 13.21], [-10.729, 3.1, 14.916], [-2.454, 4.582, 14.954], [-6.681, 0.605, 15.438], [-5.311, 3.323, 15.769], [-9.648, 0.341, 15.764], [-1.16, 1.933, 15.698], [-4.122, 0.926, 17.091], [-8.241, 2.779, 17.001], [-0.052, 4.669, 16.976], [-6.991, 5.387, 18.273], [-11.132, 2.027, 17.972], [-2.869, 3.672, 17.953], [-5.674, 2.824, 19.104], [-9.868, 4.703, 19.024], [-1.662, 1.177, 18.989], [-8.704, 2.019, 20.012], [-0.392, 3.817, 20.028], [-4.402, 5.458, 20.171]]}}], "notes_on_the_results": {"notes": ["the search could add or remove atoms at the chemical potentials given, as if from a reservoir, and the interface energy includes what that gained; had the two crystals been their only source, with pure elements left over, the same cells would give 1.49 J/m², or less if those elements reacted in turn"]}, "run_times": ["structure search with the learned potential PET-MAD, 3 runs (96 to 181 atoms): 288 to 946 s each on 16 vCPUs (AMD EPYC, Intel Xeon).", "r²SCAN relaxation in our DFT code, 2 runs (96 to 181 atoms): 131 to 259 s each on 16 vCPUs (AMD EPYC, Intel Xeon).", "r²SCAN single point in our DFT code (96 atoms): 155 s on 16 vCPUs (AMD EPYC).", "r²SCAN single point in our DFT code (181 atoms): 178 s on 16 vCPUs (AMD EPYC).", "structure search with the learned potential PET-MAD (162 atoms): 634 s on 16 vCPUs (Intel Xeon).", "r²SCAN relaxation of a contact's cell in our DFT code (162 atoms): 146 s on 16 vCPUs (Intel Xeon).", "r²SCAN single point of a contact's cell in our DFT code (162 atoms): 140 s on 16 vCPUs (Intel Xeon).", "r²SCAN single point of the bulk semiconductor in our DFT code (8 atoms): 3 s on 16 vCPUs (AMD EPYC).", "r²SCAN single points of the bulk references in our DFT code, 5 runs (1 to 8 atoms): 3 to 8 s each on 8 vCPUs (AMD EPYC, Intel Xeon).", "r²SCAN single points of the bulk references in our DFT code (2 atoms): 4 s on 16 vCPUs (AMD EPYC)."]}